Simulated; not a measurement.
{"formula": "Ag2Au8Sn", "space_group": "C2/m", "property": "plasma frequency and Fermi velocity", "method": {"name": "r²SCAN", "program": "The DFT code and BoltzTraP2 26.3.1", "known_error": "In our tests on 28 metals, its plasma frequencies missed the measured ones by 13% in the median and were mostly too high, most of all in the magnets Fe and FeSn, at 1.7 and 2.6 times the measured."}, "notes": ["BoltzTraP2 interpolated the bands from 6959 irreducible k-points. The sums over the Fermi surface are at 300 K, without spin–orbit coupling. The plasma frequency is Drude's, unscreened. All electrons are taken to have one mean free path λ, which isn't calculated. Correlations that make electrons heavier are left out."], "structure": {"cell": {"a": 14.995, "b": 4.175, "c": 6.586, "beta": 106.51}, "sites": [["Ag", "4i", 0.2736, 0, 0.3675], ["Au", "4i", 0.0925, 0, 0.4504], ["Au", "4i", 0.1841, 0, 0.9074], ["Au", "4i", 0.3615, 0, 0.8183], ["Au", "4i", 0.4512, 0, 0.2796], ["Sn", "2a", 0, 0, 0]], "relaxed_in": "r²SCAN", "starting_structure": "a calculated one from the Alexandria database"}, "values": {"plasma_frequency_eV": 6.23, "rms_fermi_velocity_1e5_m_per_s": 9.99, "resistivity_times_mean_free_path_1e-16_ohm_m2": 13.4, "lowest_plasma_frequency_eV": 5.7, "highest_plasma_frequency_eV": 6.61, "resistivity_times_mean_free_path_along_best_axis_1e-16_ohm_m2": 11.9, "resistivity_times_mean_free_path_along_worst_axis_1e-16_ohm_m2": 15.4}, "ground_state": {"method": "r²SCAN", "program": "dft", "energy_above_hull_meV_per_atom": 35, "magnetic_order": "none"}, "notes_on_the_results": {"notes": ["The plasma frequency is 6.61 eV along b, 6.34 at 10° from [10−1] and 5.70 at 31° from the normal to the ab plane, with a root mean square of 6.23. On their own k-mesh, these sums have 0.27 states per eV and atom at the Fermi level.", "The resistivity times λ is 11.9 × 10⁻¹⁶ Ω m² along b, 13.2 at 5° from [10−1] and 15.4 at 25° from the normal to the ab plane, with a harmonic mean of 13.4."]}, "run_times": {"this_property": ["r²SCAN single point with band energies, 19 runs (11 atoms, 240 k-points): from 12 s (bands at 121 k-points) to 40 s (bands at 773 k-points) on 16 vCPUs (AMD EPYC), summing to 9.2 min.", "BoltzTraP2, band interpolation and Boltzmann transport, 4 runs (11 atoms): from 11 s (5 bands, 121 irreducible k-points) to 33 s (6 bands, 2,471 irreducible k-points) on 4 vCPUs (Intel Xeon), summing to 70 s.", "BoltzTraP2, band interpolation and Boltzmann transport (11 atoms, 6 bands, 6,959 irreducible k-points): 3.8 min on 32 vCPUs (AMD EPYC).", "Together these used 4.6 vCPU-hours."]}}